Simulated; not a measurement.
{"formula": "PtZnAl4", "space_group": "I4_1/amd", "property": "plasma frequency and Fermi velocity", "method": {"name": "r²SCAN", "program": "The DFT code and BoltzTraP2 26.3.1", "known_error": "In our tests on 28 metals, its plasma frequencies missed the measured ones by 13% in the median and were mostly too high, most of all in the magnets Fe and FeSn, at 1.7 and 2.6 times the measured."}, "notes": ["BoltzTraP2 interpolated the bands from 1590 irreducible k-points. The sums over the Fermi surface are at 300 K, without spin–orbit coupling. The plasma frequency is Drude's, unscreened. All electrons are taken to have one mean free path λ, which isn't calculated. Correlations that make electrons heavier are left out."], "values": {"plasma_frequency_eV": 6.75, "rms_fermi_velocity_1e5_m_per_s": 9.96, "resistivity_times_mean_free_path_1e-16_ohm_m2": 11.5, "lowest_plasma_frequency_eV": 6.66, "highest_plasma_frequency_eV": 6.93, "resistivity_times_mean_free_path_along_best_axis_1e-16_ohm_m2": 11.0, "resistivity_times_mean_free_path_along_worst_axis_1e-16_ohm_m2": 11.8}, "structure": {"origin_choice": 2, "cell": {"a": 5.905, "c": 11.812}, "sites": [["Pt", "4a", 0, 0.75, 0.125], ["Zn", "4b", 0, 0.25, 0.375], ["Al", "16f", 0.2453, 0, 0]], "relaxed_in": "r²SCAN", "starting_structure": "a calculated one from the Alexandria database"}, "ground_state": {"method": "r²SCAN", "program": "dft", "energy_above_hull_meV_per_atom": 0, "magnetic_order": "none"}, "notes_on_the_results": {"notes": ["The plasma frequency is 6.66 eV in the ab plane and 6.93 along c, with a root mean square of 6.75. On their own k-mesh, these sums have 0.30 states per eV and atom at the Fermi level.", "The resistivity times λ is 11.8 × 10⁻¹⁶ Ω m² in the ab plane and 11.0 along c, with a harmonic mean of 11.5.", "The remaining notes are on the crystal's structure and ground state.", "The crystal's relaxation began in space group Fddd with 12 atoms in the primitive cell, and ended within 0.03 Å of the higher symmetry of space group I4_1/amd."]}, "run_times": {"this_property": ["r²SCAN single point with band energies (12 atoms, 245 k-points, bands at 46 k-points): 13 s on 4 vCPUs (AMD EPYC).", "r²SCAN single point with band energies, 8 runs (12 atoms, 245 k-points): from 8 s (bands at 105 k-points) to 27 s (bands at 1,590 k-points) on 16 vCPUs (AMD EPYC), summing to 1.8 min.", "BoltzTraP2, band interpolation and Boltzmann transport, 5 runs (12 atoms, 6 bands): from 18 s (105 irreducible k-points) to 30 s (1,590 irreducible k-points) on 4 vCPUs (AMD EPYC), summing to 1.7 min.", "Together these used 37 vCPU-minutes."]}}